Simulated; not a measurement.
{"property": "XPS core-level shifts at a defect", "host": "α-Al₂O₃", "formula": "Al2O3", "space_group": "R-3c", "defect": "a vacancy of O", "symbol": "v_O(+2)", "charge": 2, "series": ["Core-level shifts of the host's atoms around native defects in α-Al₂O₃"], "method": "Every value is calculated by DFT, and not measured, in the plane-wave PAW program VASP 6.6.1. The cell has 190 sites, on a lattice from r²SCAN in our DFT code, with one mean-value k-point, a cutoff of 410 eV and the PAW files Al_GW and O. The start is the lowest state of this charge in an earlier search of many sites, shapes and spins, in r²SCAN and HSE06. Its relaxation is in the meta-GGA r²SCAN, as a closed shell. That state's bonds, charges and core levels are used to choose at most three atoms, within 5.5 Å of the defect. On that structure, r²SCAN, the screened hybrid HSE06 and the GGA PBEsol give each one's binding energy as the difference of two total energies (ΔSCF), without and with a whole core hole. Its electron leaves the cell, the valence electrons relax, and the atoms and the other core electrons are held. The hole has no spin, and there is no spin–orbit coupling. Such an energy holds a constant of the PAW file, so only its shift is given, from a reference in the same supercell. Our own code aligns each cell with the perfect one by its far atoms' core levels, and takes out the potential of a charged defect's images, as Kumagai and Oba's point charges (Phys. Rev. B 89, 195205) in the crystal's calculated static permittivity. Bader charges are from critic2, with the smooth valence density summed in the whole density's basins, so they can differ from all-electron ones. The warm-ups start from neutral atoms' density, which in a charged cell draws a harmless warning from VASP's mixer (BRMIX).", "definitions": "A positive shift is to a higher binding energy. It's that between two peaks of one sample, with one Fermi level, in the limit of few defects. A defect that moves the Fermi level also moves all the peaks together, which isn't counted. A charged defect's own potential is counted, with no screening by free carriers or by a nearby defect of the other sign. The initial-state part is from the Kohn–Sham core level in the ground state, and the screening part is the rest, which is negative where the electrons screen the hole better than at the reference. The final state is the one that an SCF with a closed shell reached, and there are no satellites, widths or intensities. Few atoms lie beside a dilute defect, so a shift doesn't show that its peak could be seen. A small v is a vacancy.", "lab_check": "This method missed its lab check, whose mark was a mean miss of 25%. On 36 shifts of a host's atom with one or two known bonds changed, r²SCAN's mean miss was 0.63 eV, or 56% of the measured shifts' mean size (59% in HSE06 and 52% in PBEsol). Of the 34 that were measured at 0.3 eV or more, it gave 33 the right sign and 1 almost no shift, but it gave the smaller shift of Si–H in silicon the wrong sign. All are lines of O, C, Si, Ge or As, so no metal's line was checked, and none was measured at a lone defect in a bulk crystal. They are of the same bond at a surface, at an interface or in a film, where its strain, screening and charge differ. Our shift was too large in 13 of the 14 where our defect was charged (mostly O–H), and too small in 15 of the 22 where it was neutral. On 6 shifts between two forms of a guest, mostly in heavily doped or implanted samples, r²SCAN's mean miss was 2.55 eV (89%), with every sign right. Most of that miss is from two shifts in SiO₂ between forms of opposite charge, which it made about 2.5 times too large.", "known_error": "In our tests in r²SCAN, a cell about twice as large moved 35 shifts at 16 charged defects by a mean 0.02 eV (1.5% of their mean size) and at most 0.08, and 12 shifts at 6 neutral ones by a mean 0.04 eV (6%) and at most 0.15, at a deep defect in silicon. A cutoff of 600 eV with harder PAW files for the light elements moved 20 shifts by a mean 0.01 eV (0.7%). Like atoms' core levels in the perfect cells differ by up to 0.04 eV, and mostly by under 0.01, so a shift of under 0.1 eV means little. Searching 61 defects again, with three times the random moves, found a lower state at 7 of their 183 stable charges (4%).", "notes": ["In our tests on a few gas molecules, the frozen core of this PAW file for Al put two Al 2p shifts a mean 0.15 eV (12%) off all-electron ΔSCF's in PySCF."], "lines": [{"line": "Al 2p", "atom": "Al3", "which": "the Al whose bonds the defect changes most, or one of several such, which is on or near a site of its own, 2.2 Å from the nearest part of the defect", "neighbours_in_r²SCAN": "5 O at 1.78 to 1.94 Å", "Bader_charge_in_r²SCAN_e": 2.48, "against": "the line of Al in the perfect crystal", "shift_eV": {"r²SCAN": 1.04, "HSE06": 1.07, "PBEsol": 1.03}, "agreement_between_methods": "The three methods agree on the sign. They span 0.04 eV, or 4% of their mean size.", "parts_in_r²SCAN_eV": {"initial_state": 1.05, "screening": -0.01}, "alignment_and_images_included_in_r²SCAN_eV": 0.62, "reference_sites_in_r²SCAN": [{"neighbours": "6 O at 1.86 to 1.97 Å", "Bader_charge_e": 2.51}]}, {"line": "O 1s", "atom": "O5", "which": "of the O at and around the defect, the one with the largest initial-state shift, which is on or near a site of its own, 2.4 Å from the nearest part of the defect", "neighbours_in_r²SCAN": "4 Al at 1.87 to 1.97 Å", "Bader_charge_in_r²SCAN_e": -1.68, "against": "the line of O in the perfect crystal", "shift_eV": {"r²SCAN": 1.03, "HSE06": 1.04, "PBEsol": 1.0}, "agreement_between_methods": "The three methods agree on the sign. They span 0.04 eV, or 4% of their mean size.", "parts_in_r²SCAN_eV": {"initial_state": 1.21, "screening": -0.18}, "alignment_and_images_included_in_r²SCAN_eV": 0.62, "reference_sites_in_r²SCAN": [{"neighbours": "4 Al at 1.86 to 1.97 Å", "Bader_charge_e": -1.67}]}], "structure_in_r²SCAN": {"shape": "A 4-fold site of O is empty.", "largest_force_eV_per_Å": 0.02, "triplet_above_the_closed_shell_at_this_structure_and_k_point_eV": 4.32, "nearest_and_most_shifted_atoms": {"columns": "atom, x, y and z (Å from the defect's middle), Bader charge (e), and initial-state shift (eV; Al 2p and O 1s) from its own site in the perfect crystal, or for one of the defect's own atoms from its reference", "rows": ["Al1 -1.063 1.580 -1.000 +2.48 +1.05", "Al2 1.592 0.013 -1.447 +2.49 +0.98", "Al3 -1.062 -1.581 1.001 +2.48 +1.05", "Al4 1.594 -0.017 1.449 +2.48 +0.99", "O5 2.090 1.199 -0.011 -1.68 +1.21", "O6 2.092 -1.204 0.013 -1.68 +1.21", "O7 0.510 1.354 -2.108 -1.68 +1.20", "O8 0.511 -1.357 2.108 -1.68 +1.20", "O9 0.694 -1.425 -2.098 -1.67 +0.94", "O10 0.695 1.423 2.100 -1.67 +0.95", "O11 -1.628 -0.139 2.112 -1.67 +1.09", "O12 -1.630 0.139 -2.112 -1.67 +1.08", "O13 -2.545 -1.271 0.008 -1.67 +0.94", "O14 -2.546 1.274 -0.007 -1.67 +0.94", "O15 -0.216 2.841 -0.016 -1.67 +0.86", "O16 -0.214 -2.843 0.019 -1.67 +0.86"]}, "primitive_cell_Å": ["-4.7596 0.0000 0.0000", "2.3798 -4.1219 0.0000", "-2.3798 1.3740 4.3321"], "supercell_matrix": [[-2, -3, -1], [0, 2, -1], [3, 0, -1]], "nearest_image_Å": 12.7}, "run_times": ["r²SCAN relaxation in VASP, with core levels and a triplet's single point (189 atoms): 713 s on 16 vCPUs (Intel Xeon).", "r²SCAN relaxation of the perfect cell in VASP, with core levels and Bader charges (190 atoms): 284 s on 16 vCPUs (AMD EPYC).", "r²SCAN single point in VASP, and its Bader charges in critic2, 2 runs (189 to 190 atoms): 160 to 226 s each on 16 vCPUs (AMD EPYC).", "r²SCAN single points without a core hole and with each, in VASP, from a semilocal warm-up, 3 runs (189 to 190 atoms): 305 to 427 s each on 16 vCPUs (AMD EPYC, Intel Xeon).", "HSE06 single point without a core hole, in VASP, from a semilocal warm-up, 2 runs (189 to 190 atoms): 652 to 979 s each on 16 vCPUs (AMD EPYC, Intel Xeon).", "HSE06 single point with a core hole, in VASP, from a semilocal warm-up, 4 runs (189 to 190 atoms): 946 to 1,133 s each on 16 vCPUs (AMD EPYC, Intel Xeon).", "PBEsol single points without a core hole and with each, in VASP, from a semilocal warm-up, 3 runs (189 to 190 atoms): 177 to 247 s each on 16 vCPUs (AMD EPYC).", "PBEsol single point without a core hole, in VASP, from a semilocal warm-up (190 atoms): 63 s on 16 vCPUs (Intel Xeon)."]}